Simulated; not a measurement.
{"formula": "Zr5Pt", "space_group": "Cmmm", "property": "optical response and colour of a metal", "method": {"name": "r²SCAN", "program": "dft", "known_error": "In our tests on 21 metals, its reflectance near 633 nm missed the measured one by 4 percentage points in the median, but by 19 to 28 in copper, TiN and AuAl₂, and in an earlier test by 38 in VN."}, "notes": ["The spectrum is that of independent particles, without local fields or spin–orbit coupling. The free electrons' damping isn't calculated, but taken as 0.1 eV. The transitions between bands are smeared by 0.1 eV, and their lifetimes, which would smooth peaks and dips, are left out.", "A reflectance is a flat surface's at normal incidence, and the colour is that of its mirror reflection in daylight. They and ε are means over polarisations. The film is free-standing and has that mean ε, and the sunlight is AM1.5G. The sphere is far smaller than the wavelength, and a value for a range is a mean over photon energy.", "The lowest plasmon is taken as the first energy at which ε₁ rises through zero with an ε₂ under 2, or under 5 if that zero is sharp. The strongest peak of energy loss can lie far higher. Over 8 eV ε₁ often grazes zero, so the plasmon can be many eV wide, and another zero could have counted. Its energy hasn't been tested against measurement."], "caution": "The crystal's structure or ground state is in some doubt; see the notes after the results.", "values": {"unscreened_plasma_energy_of_free_electrons_eV": 3.7, "least_unscreened_plasma_energy_over_polarisations_eV": 2.97, "polarisation_of_plasmon_and_onset": "along a", "lowest_plasmon_eV": 15.44, "interband_onset_eV": null, "reflectance_percent": {"450 nm": 56, "550 nm": 57, "633 nm": 61, "650 nm": 62}, "permittivity_at_633_nm": {"ε1": -6.0, "ε2": 20}, "interband_ε2": {"0.5 eV": 104, "0.75 eV": 81, "1 eV": 56, "1.25 eV": 42, "1.5 eV": 30, "2 eV": 20, "3 eV": 16, "5 eV": 10}, "plasmonic_quality_−ε1/ε2_at_633_nm": 0.3, "colour_CIELAB": {"L*": 80, "a*": 3, "b*": 2, "C*": 3}, "sunlight_absorbed_by_an_opaque_piece_percent": 35, "daylight_through_a_10_nm_film_percent": 23, "width_of_hyperbolic_range_eV": 0.0, "absorption_of_a_small_sphere_in_water_um2_per_um3": {"400 to 700 nm": 15, "700 to 1350 nm": 3.7}, "mean_interband_ε2_from_800_to_2500_nm": 60}, "structure": {"cell": {"a": 4.751, "b": 14.827, "c": 3.628}, "sites": [["Zr", "2a", 0, 0, 0], ["Zr", "4i", 0, 0.3512, 0], ["Zr", "4j", 0, 0.1774, 0.5], ["Pt", "2c", 0.5, 0, 0.5]], "relaxed_in": "r²SCAN", "starting_structure": "a calculated one from the Alexandria database"}, "ground_state": {"method": "r²SCAN", "program": "dft", "energy_above_hull_meV_per_atom": 86, "magnetic_order": "none"}, "notes_on_the_results": {"notes": ["The free electrons' plasma energy is 3.70 eV (4.1 along a, 3.0 along b and 3.9 along c). The plasmon is given for light polarised along a, where the crystal conducts best. With the transitions between bands, the lowest plasmon lies at 15.44 eV, where that polarisation's ε₁ rises through zero and ε₂, with the free electrons' part, is 0.83.", "Up to 8 eV, the mean ε₂ of the transitions between bands has a local peak of 12 at 4.6 eV. For light polarised along a, the ε₂ of the transitions between bands is already over 1 at 0.3 eV, the lowest energy that is looked at, so no onset is given. A clear window, in which it stays under 1 just above the plasmon, is looked for only where the plasmon lies under 5 eV.", "At 633 nm, depending on the polarisation, it reflects 59% along a, 60% along b and 63% along c, a contrast of 4 points.", "The absorption of a small sphere of it in water has no strong, clear peak between 0.5 and 5 eV, but rises to 51 μm² per μm³ by 5 eV. The sphere's plasmon needs ε₁ near −3.5 and a small ε₂.", "From 4.19 eV to 4.44 eV, ε₁ is negative for one polarisation and positive for another. But to count as hyperbolic it has to be larger in size than ε₂ in both, and no such range is 0.05 eV wide. Within that stretch it comes nearest at 4.35 eV, where ε is −0.45 + 13i along a, 0.35 + 9.9i along b and −0.10 + 10i along c.", "The remaining notes are on the crystal's structure and ground state.", "Another structure of this formula, one from Alexandria in space group P4/mmm, lies 13 meV per atom below the crystal."]}, "run_times": {"this_property": ["r²SCAN single point with independent-particle optics (6 atoms, 432 k-points, 216-point k-mesh for the optics, 108 bands, k·p interpolation between the k-points): 65 s on 4 vCPUs (Intel Xeon)."]}}